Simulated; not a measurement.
{"formula": "Hf2SnC", "space_group": "P6_3/mmc", "property": "relaxed structure and ground state", "method": {"name": "vdW-DF2", "program": "VASP 6.6.1", "in_general": "The crystal is relaxed with density functional theory in VASP, a plane-wave PAW code, using vdW-DF2, a nonlocal van der Waals functional, with spin. DFT starts from a learned potential's guess (PET-MAD or PET-OMat) where that lies near the starting structure, and from the starting structure too where the guess goes far. A few collinear magnetic orders are tried wherever a moment survives, and the relaxation keeps the starting symmetry unless such an order lowers it. All this is at 0 K, for perfectly ordered crystals, without zero-point energy, spin–orbit coupling or a Hubbard U. VASP gives the energies, forces and stresses, and our own optimiser moves the atoms and the cell, with the stress corrected for the finite cutoff."}, "values": {"volume_Å3_per_atom": 18.63, "density_g_per_cm3": 10.87, "formation_energy_eV_per_atom": -0.547, "band_gap_eV": 0.0, "magnetic_order": "none"}, "structure": {"cell": {"a": 3.426, "c": 14.66}, "sites": [["Hf", "4f", "1/3", "2/3", 0.584], ["Sn", "2c", "1/3", "2/3", 0.25], ["C", "2a", 0, 0, 0]], "relaxed_in": "vdW-DF2", "starting_structure": "a calculated one from the Materials Project", "before_relaxation": {"space_group": "P6_3/mmc", "cell": {"a": 3.327, "c": 14.416}, "sites": [["Hf", "4f", "1/3", "2/3", 0.5844], ["Sn", "2c", "1/3", "2/3", 0.25], ["C", "2a", 0, 0, 0]]}}, "notes_on_the_results": {"notes": ["Relaxed Hf₂SnC: space group P6_3/mmc, 8 atoms in the primitive cell, 18.63 Å³ per atom, 10.87 g/cm³", "Neighbours: Hf has 3 C at 2.33 Å, 3 Sn at 3.14 Å and 9 Hf (3 at 3.16 and 6 at 3.43 Å). Sn has 6 Hf at 3.14 Å and 6 Sn at 3.43 Å [anticuboctahedron]. C has 6 Hf at 2.33 Å [CHf₆ octahedron, angles 85 to 95°].", "Formation energy: −0.547 eV per atom, from hcp Hf (space group P6_3/mmc), grey Sn (space group Fd-3m) and graphite (space group P6_3/mmc).", "Magnetism: no moments. No lower state came from starting with parallel spins.", "Band gap (vdW-DF2): none, so it is a metal. The density of states at the Fermi level, averaged over about 0.1 eV, is 0.41 per eV per atom."]}, "run_times": {"this_calculation": ["VASP, vdW-DF2 single point, 4 runs (8 atoms): from 51 s (243 k-points, light settings) to 83 s (432 k-points) on 16 vCPUs, summing to 4.4 min.", "The learned potential PET-OMat, finite-difference Hessian to precondition DFT's relaxation, 2 runs (8 atoms): 10 to 12 s each on 4 vCPUs (AMD EPYC).", "VASP, vdW-DF2 relaxation, 2 runs (8 atoms): 3.3 min (162 k-points, 4 steps) and 3.9 min (432 k-points, 3 steps) on 16 vCPUs (AMD EPYC).", "VASP, vdW-DF2 single point with band energies (8 atoms, 432 k-points, bands at 90 k-points): 2.2 min on 16 vCPUs (AMD EPYC).", "Together these used 3.7 vCPU-hours."]}}